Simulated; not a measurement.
{"material": "amorphous SiO₂/largely crystalline HfO₂ with an oxide layer of 50% Pm and 50% Sm, at 10.9×10¹⁴ cations/cm²", "family": "thinner and thicker dipole layers between amorphous silica and largely crystalline hafnia", "design": {"dopant": "Pm", "codopant": "Sm", "share": 50, "cations": 12}, "added_cations_1e14_per_cm2": {"Pm": 5.44, "Sm": 5.44}, "method": "Learned potentials made this structure. NEP89 quenched the two films, and PET-MAD relaxed them, and then, with every mass set to 25 u, melted the middle of the stack at 5000 K, held it at 3200 K for 4.5 ps, cooled it to 1400 K in 9 ps and then to 100 K, and relaxed it. r²SCAN in our DFT code at 500 eV (PAW, Γ point, dipole correction) then relaxed it for up to 12 steps, towards 0.12 eV/Å. Atoms tagged 0 stayed where the potentials put them, and those tagged 2 moved as one body. The undoped stacks' and crystalline oxides' values were calculated beforehand in our DFT code, with the same PAW files. A threshold shift is the vacuum step of a blank, which is the same stack with a layer of HfO₂, less this stack's. The learned potential is poor for open 4f shells, so it melted La in place of Pm, and only the DFT relaxation tells the two apart. There Pm is trivalent, with its 4f electrons held in the core, so their levels are left out of the gap. The learned potential is poor for open 4f shells, so it melted Y in place of Sm, and only the DFT relaxation tells the two apart. There Sm is trivalent, with its 4f electrons held in the core, so their levels are left out of the gap. The blank's layer has as many cations as this one. What HSE06 adds to the blank is taken from a blank with eight. No cell was tested for whether bonds still join the silica to the hafnia.", "check_against_measurements": "At this dose the method failed its check. With La, Al and Y, mean shifts from the blank were 0.37 V off, where predicting no shift gives 0.29, though the three came out in the measured order. From the stack with no layer, which wasn't the check's zero, they were 0.20 V off. The measured values were interpolated or scaled from other doses, and the other elements and quantities are unchecked at this one. No measured shift was compared for Pm. No measured shift was compared for Sm.", "limits": "There is no silicon channel, gate metal or fixed charge, and the layer was put at the interface by hand. The potentials have no explicit long-range electrostatics. PET-MAD's energies favour large dipoles more than r²SCAN's do, so it probably exaggerates differences between layers. The slab's free faces can set its gap. The melt's height is fixed by an assumed volume for each oxide, which the added thickness mostly repeats.", "note": "This is one small glass. Its step scatters from glass to glass by 0.6 to 1.2 V, depending on the layer, so only the mean of many is a prediction. A state's shares are as our DFT code divides it among the atoms, and another division would give other shares.", "caution": "Some of these results are doubtful; see the notes after them.", "zero_of_the_shifts": "The blank only adds HfO₂ to HfO₂, which should shift nothing, yet its vacuum step lies 0.41 ± 0.05 V from that of the stack with no layer, for an unknown cause. So the zero of these shifts is unsure by about that much, and those from the blank were mostly more negative than the measured ones.", "threshold_shift_of_all_cells_V": {"mean": -0.766, "standard_error": 0.071, "cells": 128, "mean_from_the_stack_with_no_layer": -0.356}, "r2SCAN": {"vacuum_step_hafnia_less_silica_eV": -1.338, "slab_gap_eV": 3.437, "highest_filled_state_shares": {"O": 0.93, "Si": 0.01, "Hf": 0.0, "Sm": 0.04, "Pm": 0.02}, "lowest_empty_state_shares": {"O": 0.48, "Si": 0.0, "Hf": 0.42, "Sm": 0.09, "Pm": 0.01}, "threshold_shift_V": -0.099, "largest_force_left_eV_per_angstrom": 0.118, "dopants": {"Pm": {"effective_coordination_number": 4.9, "oxygen_bond_angstrom": 2.326, "share_of_its_oxygens_on_Si": 0.46, "share_of_its_oxygens_on_Hf": 0.29}, "Sm": {"effective_coordination_number": 5.56, "oxygen_bond_angstrom": 2.31, "share_of_its_oxygens_on_Si": 0.1, "share_of_its_oxygens_on_Hf": 0.69}}, "Si_O_Si_bridges": 43, "oxygens_on_one_Si": 10, "O_O_bonds": 0}, "structure_from_the_learned_potentials": {"cell_angstrom": [10.5, 10.5, 30.0], "elements": "O O O O Si O Si O O O O O Si O O Si Si Si O Si Si O O O Si O Si O O Si O O O Si O O O O O Si Si O O Si O O O O O Si Si O O O O O O Si Si O Si O O O Si Si O O Si O O Si O Hf Hf O O O O O O O O O O O O Hf O O Hf Hf O O O Hf Hf O O Hf O Hf Hf O Hf Hf Hf Hf O O Hf O Hf O O O O O O O O O O Hf O O O O Hf Hf Hf Hf O O O O Hf O Hf O O Hf O O O O Sm Pm Pm Sm Sm O Pm O Sm O O Pm O O O O Sm O Pm Sm O O O O O O O Pm", "tags": "010011110010000101000110111100010010000011101100100010111111000110101101212112222211122112221222111211121121112222121111211121222112122222212111111111111111111111111111111111", "positions_angstrom": [[7.958, 3.794, 7.367], [6.217, 8.788, 9.798], [5.118, 6.359, 5.067], [9.864, 5.05, 5.816], [2.921, 9.628, 9.321], [0.83, 2.8, 9.517], [3.134, 4.484, 10.729], [6.167, 10.334, 12.116], [9.252, 0.925, 7.519], [0.346, 1.408, 5.386], [4.674, 4.763, 11.154], [6.62, 9.999, 7.381], [1.799, 3.466, 8.33], [5.679, 4.941, 7.156], [5.818, 0.955, 5.208], [7.956, 7.055, 11.428], [1.825, 1.175, 6.063], [6.998, 9.77, 10.846], [1.164, 7.209, 6.274], [4.845, 2.131, 5.759], [5.746, 4.946, 5.523], [6.425, 3.908, 9.44], [7.197, 4.082, 11.934], [1.703, 10.051, 6.069], [0.925, 1.341, 10.233], [8.792, 7.918, 15.522], [7.797, 3.493, 13.323], [7.852, 4.54, 14.61], [5.318, 7.782, 7.397], [0.31, 5.913, 6.848], [3.46, 8.271, 5.722], [3.861, 10.073, 13.404], [8.858, 8.914, 8.548], [5.643, 9.071, 8.33], [2.969, 8.53, 10.524], [2.117, 8.838, 8.147], [7.311, 4.863, 5.058], [4.976, 3.59, 5.007], [1.847, 2.175, 7.351], [2.095, 8.552, 6.549], [9.663, 7.569, 9.115], [8.084, 8.728, 11.488], [7.729, 0.38, 9.892], [9.296, 1.217, 5.889], [8.483, 6.751, 12.911], [3.114, 3.901, 9.172], [4.357, 10.012, 8.648], [9.771, 6.56, 7.874], [8.894, 6.659, 10.19], [6.4, 3.652, 7.84], [5.002, 7.804, 5.797], [8.697, 2.614, 5.313], [0.546, 7.861, 9.905], [8.28, 0.032, 5.34], [10.268, 0.32, 9.767], [6.585, 6.338, 10.972], [2.351, 5.934, 10.654], [8.974, 0.032, 8.856], [6.24, 4.751, 10.826], [1.37, 7.611, 12.432], [6.719, 10.214, 5.744], [3.318, 1.574, 5.485], [5.481, 2.404, 7.269], [0.777, 1.429, 11.852], [10.456, 1.818, 13.223], [8.514, 4.124, 5.871], [2.306, 0.53, 9.878], [6.064, 8.851, 5.119], [5.41, 9.624, 13.445], [5.599, 8.011, 13.329], [1.253, 4.799, 7.58], [1.783, 7.436, 10.883], [6.239, 2.369, 23.169], [8.633, 9.393, 20.902], [7.704, 2.367, 24.562], [5.049, 6.02, 15.026], [0.052, 4.167, 17.235], [0.986, 5.87, 23.172], [0.986, 9.374, 23.169], [0.989, 2.372, 23.179], [8.962, 9.382, 22.972], [3.75, 7.623, 24.928], [7.656, 0.646, 21.092], [9.972, 2.11, 19.245], [5.925, 9.912, 15.004], [6.556, 4.115, 24.991], [3.713, 9.384, 22.973], [0.781, 0.552, 19.584], [10.047, 7.377, 21.154], [3.748, 4.121, 24.939], [5.126, 7.618, 23.463], [7.709, 5.866, 24.561], [7.316, 5.834, 19.281], [1.311, 7.622, 24.981], [8.964, 2.37, 22.98], [5.12, 0.62, 23.461], [6.127, 7.622, 19.479], [2.092, 9.293, 19.126], [5.577, 0.823, 17.426], [10.37, 0.622, 23.464], [7.431, 4.094, 21.226], [6.004, 4.138, 19.542], [3.546, 9.355, 20.815], [6.562, 7.617, 24.987], [3.372, 5.849, 20.847], [5.035, 9.474, 16.785], [7.709, 9.371, 24.558], [3.358, 2.33, 20.924], [6.09, 7.776, 17.336], [4.796, 0.55, 21.342], [2.458, 5.87, 24.558], [6.236, 9.369, 23.173], [2.457, 2.371, 24.567], [8.996, 4.121, 24.935], [2.337, 5.774, 15.653], [1.305, 0.619, 24.99], [9.946, 4.278, 21.04], [3.559, 8.062, 16.495], [2.343, 7.673, 21.134], [10.156, 0.611, 21.338], [8.996, 0.619, 24.936], [2.295, 0.572, 20.976], [2.317, 4.048, 20.968], [8.445, 5.806, 21.001], [6.553, 0.62, 24.987], [8.369, 0.817, 16.647], [3.747, 0.622, 24.935], [1.308, 4.123, 24.993], [10.374, 7.622, 23.459], [8.655, 2.418, 20.798], [0.911, 7.694, 19.67], [10.372, 4.119, 23.467], [7.498, 7.664, 21.094], [8.963, 5.872, 22.975], [9.001, 7.623, 24.928], [3.716, 5.867, 22.975], [2.458, 9.374, 24.556], [3.714, 2.374, 22.981], [5.121, 4.116, 23.466], [2.068, 2.164, 18.93], [6.237, 5.865, 23.176], [1.817, 9.108, 16.849], [7.458, 9.289, 19.123], [4.23, 2.556, 15.377], [0.412, 7.675, 17.637], [1.856, 5.956, 19.266], [8.879, 9.318, 17.324], [6.586, 2.477, 15.98], [10.216, 1.986, 16.389], [6.132, 0.679, 19.552], [4.216, 5.884, 16.932], [1.073, 2.297, 14.322], [0.203, 5.998, 15.953], [5.332, 4.01, 17.548], [7.011, 6.728, 14.639], [4.671, 6.006, 19.265], [9.798, 0.492, 13.869], [3.312, 1.971, 13.458], [0.444, 0.059, 17.374], [7.309, 2.593, 19.22], [9.34, 2.984, 13.024], [4.814, 4.229, 21.282], [0.803, 3.978, 19.302], [3.189, 0.076, 16.674], [9.95, 8.75, 13.533], [3.74, 2.077, 17.415], [4.87, 7.663, 21.26], [2.629, 3.491, 11.859], [4.666, 2.419, 19.461], [1.204, 8.466, 15.075], [10.007, 9.365, 19.444], [4.786, 9.285, 19.162], [6.837, 2.295, 13.786], [3.279, 7.32, 14.039]]}, "structure_after_r2SCAN": {"cell_angstrom": [10.5, 10.5, 30.0], "elements": "O O O O Si O Si O O O O O Si O O Si Si Si O Si Si O O O Si O Si O O Si O O O Si O O O O O Si Si O O Si O O O O O Si Si O O O O O O Si Si O Si O O O Si Si O O Si O O Si O Hf Hf O O O O O O O O O O O O Hf O O Hf Hf O O O Hf Hf O O Hf O Hf Hf O Hf Hf Hf Hf O O Hf O Hf O O O O O O O O O O Hf O O O O Hf Hf Hf Hf O O O O Hf O Hf O O Hf O O O O Sm Pm Pm Sm Sm O Pm O Sm O O Pm O O O O Sm O Pm Sm O O O O O O O Pm", "tags": "010011110010000101000110111100010010000011101100100010111111000110101101212112222211122112221222111211121121112222121111211121222112122222212111111111111111111111111111111111", "positions_angstrom": [[7.958, 3.794, 7.367], [6.23, 8.749, 9.77], [5.118, 6.359, 5.067], [9.864, 5.05, 5.816], [2.922, 9.624, 9.319], [0.812, 2.795, 9.494], [3.142, 4.435, 10.719], [6.021, 10.306, 12.001], [9.252, 0.925, 7.519], [0.346, 1.408, 5.386], [4.678, 4.645, 11.17], [6.62, 9.999, 7.381], [1.799, 3.466, 8.33], [5.679, 4.941, 7.156], [5.818, 0.955, 5.208], [7.862, 7.017, 11.361], [1.825, 1.175, 6.063], [6.96, 9.764, 10.814], [1.164, 7.209, 6.274], [4.845, 2.131, 5.759], [5.746, 4.946, 5.523], [6.419, 3.846, 9.432], [7.266, 4.113, 11.877], [1.703, 10.051, 6.069], [0.919, 1.336, 10.202], [8.706, 7.87, 15.268], [7.771, 3.429, 13.258], [7.716, 4.437, 14.578], [5.318, 7.782, 7.397], [0.31, 5.913, 6.848], [3.46, 8.271, 5.722], [3.68, 10.038, 13.25], [8.858, 8.914, 8.548], [5.643, 9.071, 8.33], [2.95, 8.514, 10.51], [2.117, 8.838, 8.147], [7.311, 4.863, 5.058], [4.976, 3.59, 5.007], [1.847, 2.175, 7.351], [2.095, 8.552, 6.549], [9.644, 7.567, 9.097], [8.007, 8.698, 11.487], [7.719, 0.372, 9.883], [9.296, 1.217, 5.889], [8.375, 6.677, 12.836], [3.125, 3.884, 9.152], [4.357, 10.012, 8.648], [9.771, 6.56, 7.874], [8.864, 6.672, 10.168], [6.4, 3.652, 7.84], [5.002, 7.804, 5.797], [8.697, 2.614, 5.313], [0.557, 7.818, 9.823], [8.28, 0.032, 5.34], [10.267, 0.302, 9.754], [6.508, 6.306, 10.86], [2.398, 5.908, 10.647], [8.966, 0.029, 8.851], [6.228, 4.702, 10.801], [1.244, 7.557, 12.322], [6.719, 10.214, 5.744], [3.318, 1.574, 5.485], [5.481, 2.404, 7.269], [0.772, 1.421, 11.823], [10.303, 1.637, 13.142], [8.514, 4.124, 5.871], [2.304, 0.531, 9.86], [6.064, 8.851, 5.119], [5.214, 9.536, 13.244], [5.315, 7.929, 13.06], [1.253, 4.799, 7.58], [1.771, 7.395, 10.811], [5.988, 2.321, 22.879], [8.408, 9.328, 20.612], [7.452, 2.318, 24.271], [4.706, 5.962, 14.761], [-0.244, 4.227, 16.939], [0.734, 5.821, 22.882], [0.735, 9.325, 22.878], [0.737, 2.324, 22.888], [8.71, 9.334, 22.681], [3.499, 7.575, 24.637], [7.46, 0.593, 20.835], [9.721, 2.062, 18.926], [5.791, 9.716, 14.791], [6.305, 4.066, 24.701], [3.462, 9.335, 22.682], [0.553, 0.527, 19.315], [9.81, 7.311, 20.844], [3.497, 4.073, 24.648], [4.875, 7.569, 23.172], [7.457, 5.818, 24.27], [7.131, 5.789, 18.967], [1.06, 7.574, 24.69], [8.713, 2.322, 22.689], [4.869, 0.571, 23.171], [5.923, 7.55, 19.169], [1.873, 9.269, 18.849], [5.355, 0.77, 17.068], [10.119, 0.574, 23.173], [7.185, 4.059, 20.942], [5.784, 4.098, 19.24], [3.312, 9.312, 20.521], [6.31, 7.569, 24.697], [3.182, 5.83, 20.562], [4.804, 9.389, 16.538], [7.457, 9.323, 24.267], [3.111, 2.312, 20.635], [5.973, 7.734, 17.01], [4.543, 0.499, 21.055], [2.207, 5.821, 24.267], [5.984, 9.32, 22.882], [2.206, 2.322, 24.276], [8.745, 4.073, 24.644], [1.968, 5.782, 15.276], [1.053, 0.571, 24.7], [9.696, 4.196, 20.836], [3.314, 7.995, 16.254], [2.101, 7.648, 20.871], [9.935, 0.591, 21.049], [8.744, 0.57, 24.646], [2.066, 0.528, 20.7], [2.104, 4.051, 20.728], [8.195, 5.76, 20.724], [6.302, 0.571, 24.696], [8.112, 0.96, 16.366], [3.495, 0.574, 24.644], [1.056, 4.075, 24.702], [10.122, 7.574, 23.169], [8.428, 2.375, 20.519], [0.704, 7.668, 19.388], [10.121, 4.07, 23.176], [7.25, 7.603, 20.816], [8.712, 5.824, 22.685], [8.749, 7.575, 24.638], [3.464, 5.819, 22.685], [2.206, 9.326, 24.266], [3.462, 2.326, 22.69], [4.869, 4.067, 23.176], [1.816, 2.159, 18.717], [5.986, 5.817, 22.885], [1.582, 9.099, 16.587], [7.242, 9.223, 18.862], [4.082, 2.538, 15.025], [0.199, 7.624, 17.364], [1.756, 5.977, 18.942], [8.629, 9.359, 16.988], [6.351, 2.432, 15.703], [9.97, 2.063, 16.282], [5.913, 0.644, 19.25], [3.796, 5.722, 16.655], [0.887, 1.936, 14.347], [-0.134, 6.054, 15.691], [5.182, 3.928, 17.243], [6.736, 6.716, 14.545], [4.502, 5.933, 18.984], [9.519, 0.288, 13.474], [2.993, 1.798, 13.29], [0.243, 0.098, 17.112], [7.112, 2.577, 18.942], [9.342, 2.951, 13.045], [4.591, 4.188, 21.001], [0.55, 4.016, 19.043], [2.991, -0.004, 16.358], [9.813, 8.612, 13.312], [3.473, 2.044, 17.071], [4.633, 7.615, 20.957], [2.571, 3.417, 11.784], [4.42, 2.419, 19.17], [1.005, 8.491, 14.828], [9.803, 9.326, 19.176], [4.549, 9.188, 18.826], [6.836, 2.186, 13.59], [3.024, 7.354, 13.891]]}, "notes_on_the_results": {"known_limit": "Where our DFT code holds a lanthanide's 4f shell in the core, it uses pslibrary's PAW files with an added f projector. That projector was set by agreement with VASP, so a repeat in VASP isn't wholly independent. "}, "run_times": ["melt and quench of 2 cells with the learned potential PET-MAD, 64 runs (174 atoms): 3,325 to 5,804 s each on 4 vCPUs (AMD EPYC, Intel Xeon).", "r²SCAN relaxation in our DFT code, 128 runs (174 atoms): 193 to 1,130 s each on 16 vCPUs (AMD EPYC, Intel Xeon).", "HSE06 single point in our DFT code, 4 runs (174 atoms): 570 to 1,102 s each on 16 vCPUs (AMD EPYC, Intel Xeon)."]}